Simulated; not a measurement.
{"formula": "Y8BSe4S3", "space_group": "R-3m", "property": "plasma frequency and Fermi velocity", "method": {"name": "r²SCAN", "program": "The DFT code and BoltzTraP2 26.3.1", "known_error": "In our tests on 28 metals, its plasma frequencies missed the measured ones by 13% in the median and were mostly too high, most of all in the magnets Fe and FeSn, at 1.7 and 2.6 times the measured."}, "notes": ["BoltzTraP2 interpolated the bands from 1156 irreducible k-points. The sums over the Fermi surface are at 300 K, without spin–orbit coupling. The plasma frequency is Drude's, unscreened. All electrons are taken to have one mean free path λ, which isn't calculated. Correlations that make electrons heavier are left out."], "structure": {"cell": {"a": 7.921, "c": 19.849}, "sites": [["Y", "6c", 0, 0, 0.2571], ["Y", "18h", 0.1563, 0.8437, 0.0733], ["B", "3a", 0, 0, 0], ["Se", "3b", 0, 0, 0.5], ["Se", "9d", 0.5, 0, 0.5], ["S", "9e", 0.5, 0, 0]], "relaxed_in": "r²SCAN", "starting_structure": "a calculated one from the Alexandria database"}, "values": {"plasma_frequency_eV": 2.76, "rms_fermi_velocity_1e5_m_per_s": 4.72, "resistivity_times_mean_free_path_1e-16_ohm_m2": 33.7, "lowest_plasma_frequency_eV": 2.29, "highest_plasma_frequency_eV": 2.96, "resistivity_times_mean_free_path_along_best_axis_1e-16_ohm_m2": 30.0, "resistivity_times_mean_free_path_along_worst_axis_1e-16_ohm_m2": 45.2}, "ground_state": {"method": "r²SCAN", "program": "dft", "energy_above_hull_meV_per_atom": 0, "magnetic_order": "none"}, "notes_on_the_results": {"notes": ["The plasma frequency is 2.96 eV in the ab plane and 2.29 along c, with a root mean square of 2.76. On their own k-mesh, these sums have 0.29 states per eV and atom at the Fermi level.", "The resistivity times λ is 30.0 × 10⁻¹⁶ Ω m² in the ab plane and 45.2 along c, with a harmonic mean of 33.7."]}, "run_times": {"this_property": ["r²SCAN single point with band energies, 9 runs (16 atoms, 5×5×5 k-mesh): from 9 s (bands at 32 k-points) to 67 s (bands at 1,156 k-points) on 16 vCPUs (AMD EPYC), summing to 4.0 min.", "BoltzTraP2, band interpolation and Boltzmann transport, 5 runs (16 atoms, 6 bands): from 3 s (32 irreducible k-points) to 9 s (1,156 irreducible k-points) on 4 vCPUs (AMD EPYC), summing to 24 s.", "Together these used 65 vCPU-minutes."]}}